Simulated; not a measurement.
{"formula": "PtAu2Al6", "space_group": "Immm", "property": "plasma frequency and Fermi velocity", "method": {"name": "r²SCAN", "program": "The DFT code and BoltzTraP2 26.3.1", "known_error": "In our tests on 28 metals, its plasma frequencies missed the measured ones by 13% in the median and were mostly too high, most of all in the magnets Fe and FeSn, at 1.7 and 2.6 times the measured."}, "notes": ["The sums over the Fermi surface are at 300 K, without spin–orbit coupling. The plasma frequency is Drude's, unscreened. All electrons are taken to have one mean free path λ, which isn't calculated. Correlations that make electrons heavier are left out."], "caution": "Some of these results are doubtful; see the notes after them.", "structure": {"cell": {"a": 4.23, "b": 5.969, "c": 12.698}, "sites": [["Pt", "2a", 0, 0, 0], ["Au", "4i", 0, 0, 0.3333], ["Al", "4h", 0, 0.2594, 0.5], ["Al", "8l", 0, 0.2454, 0.1631]], "relaxed_in": "r²SCAN", "starting_structure": "a calculated one from the Alexandria database"}, "values": {"plasma_frequency_eV": 7.5, "rms_fermi_velocity_1e5_m_per_s": 10.9, "resistivity_times_mean_free_path_1e-16_ohm_m2": 9.93, "lowest_plasma_frequency_eV": 7.21, "highest_plasma_frequency_eV": 7.71, "resistivity_times_mean_free_path_along_best_axis_1e-16_ohm_m2": 9.33, "resistivity_times_mean_free_path_along_worst_axis_1e-16_ohm_m2": 10.5}, "ground_state": {"method": "r²SCAN", "program": "dft", "energy_above_hull_meV_per_atom": 0, "magnetic_order": "none"}, "notes_on_the_results": {"notes": ["The plasma frequency is 7.71 eV along a, 7.55 along c and 7.21 along b, with a root mean square of 7.50. On their own k-mesh, these sums have 0.32 states per eV and atom at the Fermi level.", "The resistivity times λ is 9.33 × 10⁻¹⁶ Ω m² along a, 9.97 along c and 10.5 along b, with a harmonic mean of 9.93.", "A check of the slopes at some points suggests that the interpolation makes the plasma frequency about 3% too low."]}, "run_times": {"this_property": ["r²SCAN single point with band energies (9 atoms, 243 k-points, bands at 93 k-points): 11 s on 4 vCPUs (AMD EPYC).", "r²SCAN single point with band energies, 20 runs (9 atoms, 243 k-points): from 8 s (bands at 320 k-points) to 22 s (bands at 1,436 k-points) on 16 vCPUs (AMD EPYC), summing to 4.9 min.", "BoltzTraP2, band interpolation and Boltzmann transport, 4 runs (9 atoms, 7 bands): from 23 s (93 irreducible k-points) to 25 s (1,513 irreducible k-points) on 4 vCPUs (AMD EPYC), summing to 94 s.", "BoltzTraP2, band interpolation and Boltzmann transport, 2 runs (9 atoms, 7 bands): 59 s (4,232 irreducible k-points) and 12 min (12,926 irreducible k-points) on 32 vCPUs (Intel Xeon).", "Together these used 8.2 vCPU-hours."]}}